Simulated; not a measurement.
{"formula": "ThIrGa", "space_group": "P-62m", "property": "plasma frequency and Fermi velocity", "method": {"name": "r²SCAN", "program": "The DFT code and BoltzTraP2 26.3.1", "known_error": "In our tests on 28 metals, its plasma frequencies missed the measured ones by 13% in the median and were mostly too high, most of all in the magnets Fe and FeSn, at 1.7 and 2.6 times the measured."}, "notes": ["BoltzTraP2 interpolated the bands from 108 irreducible k-points. The sums over the Fermi surface are at 300 K, without spin–orbit coupling. The plasma frequency is Drude's, unscreened. All electrons are taken to have one mean free path λ, which isn't calculated. Correlations that make electrons heavier are left out."], "caution": "The crystal's structure or ground state is in some doubt; see the notes after the results.", "structure": {"cell": {"a": 7.223, "c": 4.093}, "sites": [["Th", "3f", 0.416, 0, 0], ["Ir", "1a", 0, 0, 0], ["Ir", "2d", "1/3", "2/3", 0.5], ["Ga", "3g", 0.7677, 0, 0.5]], "relaxed_in": "r²SCAN", "starting_structure": "a calculated one from the Materials Project"}, "values": {"plasma_frequency_eV": 3.13, "rms_fermi_velocity_1e5_m_per_s": 3.71, "resistivity_times_mean_free_path_1e-16_ohm_m2": 19.2, "lowest_plasma_frequency_eV": 2.89, "highest_plasma_frequency_eV": 3.56, "resistivity_times_mean_free_path_along_best_axis_1e-16_ohm_m2": 14.5, "resistivity_times_mean_free_path_along_worst_axis_1e-16_ohm_m2": 23.0}, "ground_state": {"method": "r²SCAN", "program": "dft", "energy_above_hull_meV_per_atom": 0, "magnetic_order": "none"}, "notes_on_the_results": {"notes": ["The plasma frequency is 2.89 eV in the ab plane and 3.56 along c, with a root mean square of 3.13. On their own k-mesh, these sums have 0.56 states per eV and atom at the Fermi level.", "The resistivity times λ is 23.0 × 10⁻¹⁶ Ω m² in the ab plane and 14.5 along c, with a harmonic mean of 19.2.", "The remaining notes are on the crystal's structure and ground state.", "Learned potentials relaxed some other structures of this formula and put them higher, and DFT didn't calculate them, so one may still be lower."]}, "run_times": {"this_property": ["r²SCAN single point with band energies, 2 runs (9 atoms, 360 k-points): 33 s (bands at 108 k-points) and 35 s (bands at 48 k-points) on 4 vCPUs (AMD EPYC).", "r²SCAN single point with band energies (9 atoms, 360 k-points, bands at 320 k-points): 23 s on 16 vCPUs (AMD EPYC).", "BoltzTraP2, band interpolation and Boltzmann transport, 2 runs (9 atoms, 6 bands): 3 s (48 irreducible k-points) and 3 s (108 irreducible k-points) on 4 vCPUs (AMD EPYC).", "Together these used 11 vCPU-minutes."]}}